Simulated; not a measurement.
{"material": "amorphous Al₀.₆Hf₀.₄O₁.₇ on SiGe", "family": "amorphous insulators on silicon, germanium and other cubic channels", "design": {"channel": "SiGe", "host": "Al", "guest": "Hf", "share": 0.4, "nitrogen": 0}, "what": "one cell of amorphous Al₀.₆Hf₀.₄O₁.₇", "formula": "Al24Hf16O68", "method": "Quenched from the melt with the learned potential PET-MAD, which also gave the vibrations, and relaxed with its cell in r²SCAN (our DFT code). The gap with vibrations is from one snapshot, so its difference from the gap at rest is noisy. A gap is at Γ. It passes over one filled level for every 20 anions, and up to as many empty ones that are spread over fewer than ten atoms. The optical permittivity is from r²SCAN in VASP.", "check_against_measurements": {"summary": "This method failed its check, against internal photoemission from one group on 12 channels and photoemission from seven groups on silicon. Between channels, a change in the insulator's conduction edge over the channel's valence edge was 0.68 eV off (root mean square), where 0.5 was allowed and predicting no change gives 0.70. A change of insulator was 0.69 eV off for electrons, against 0.64, and 0.87 for holes, against 0.92. Without silica, both were about twice as far off as predicting no change. Against internal photoemission, the conduction edges of insulators other than silica lay 0.5 eV too low on silicon, on average, and 0.5 eV too high on germanium. Barriers for holes were 0.7 eV too high on average, and Al₂O₃'s and HfO₂'s on silicon 0.9 to 2.3 eV too high. Nine of the alloy channels weren't compared, SiGe among them. The channel's gap, which the barrier for electrons subtracts, is unchecked, as are the density, the permittivity and the bonds.", "properties": {}}, "caveats": ["By our own rule, a cell is partly crystallised if its cations' strongest Bragg peak is over half a perfect crystal's. Glassy ones have 0.15 to 0.4 of it, and some lie between.", "The hybrid's gaps of these glasses can miss those of real films by about 2 eV either way. Silica's is 9.9 eV against a measured 8.9 (Afanas'ev and Stesmans, 2000)."], "quench_ps": 14.1, "partly_crystallised": false, "density_g_cm3": 5.758, "optical_permittivity_zz": 3.24, "gap_ev": {"r2scan": 4.728, "hse06": 5.533, "dielectric_dependent_pbe0": 6.875, "dielectric_dependent_pbe0_with_vibrations": 6.473}, "cations": {"Al": {"anions_around": 4.292, "median_bond_angstrom": 1.798}, "Hf": {"anions_around": 6.562, "median_bond_angstrom": 2.111}}, "largest_force_left_ev_angstrom": 0.042, "structure_from_learned_potential": {"lattice_angstrom": [[10.991, 0.0, 0.0], [0.0, 10.991, 0.0], [0.0, 0.0, 10.991]], "sites_fractional": [["O", 0.6467, 0.678, 0.2312], ["O", 0.2808, 0.7656, 0.7699], ["O", 0.7414, 0.2036, 0.5826], ["O", 0.6097, 0.9653, 0.6046], ["O", 0.2254, 0.2008, 0.9152], ["O", 0.2863, 0.6353, 0.3197], ["Hf", 0.4144, 0.8087, 0.9365], ["Hf", 0.9769, 0.4885, 0.8195], ["Al", 0.6464, 0.859, 0.72], ["O", 0.8391, 0.8115, 0.2365], ["Al", 0.4878, 0.0375, 0.7014], ["O", 0.5343, 0.2797, 0.0218], ["O", 0.0709, 0.3213, 0.7467], ["Hf", 0.1504, 0.4051, 0.5913], ["Hf", 0.1299, 0.0471, 0.9703], ["O", 0.9507, 0.4265, 0.9897], ["Al", 0.2339, 0.3389, 0.8289], ["Hf", 0.3459, 0.2551, 0.0651], ["O", 0.0235, 0.6583, 0.9334], ["O", 0.6261, 0.4492, 0.8388], ["Al", 0.1414, 0.0425, 0.289], ["Al", 0.2551, 0.7222, 0.185], ["Al", 0.4631, 0.303, 0.3179], ["O", 0.9552, 0.352, 0.2156], ["O", 0.9597, 0.949, 0.9628], ["O", 0.2988, 0.6788, 0.0367], ["Al", 0.1642, 0.5854, 0.4089], ["O", 0.0933, 0.7296, 0.1779], ["O", 0.8492, 0.3678, 0.7186], ["O", 0.0354, 0.9246, 0.3394], ["Al", 0.5639, 0.1283, 0.9681], ["O", 0.3218, 0.0251, 0.6784], ["O", 0.0223, 0.1468, 0.3313], ["O", 0.7669, 0.7644, 0.4791], ["Hf", 0.9434, 0.2248, 0.6359], ["O", 0.4806, 0.8694, 0.0894], ["Al", 0.2503, 0.536, 0.976], ["O", 0.7931, 0.8986, 0.7705], ["O", 0.5635, 0.1463, 0.8029], ["Al", 0.379, 0.7607, 0.3947], ["O", 0.2606, 0.9306, 0.9196], ["O", 0.9777, 0.8121, 0.6716], ["O", 0.8631, 0.6267, 0.7657], ["Hf", 0.68, 0.8424, 0.338], ["Al", 0.0548, 0.3333, 0.0859], ["Al", 0.6412, 0.6552, 0.519], ["Al", 0.9393, 0.9683, 0.7037], ["O", 0.0281, 0.5334, 0.628], ["O", 0.2641, 0.0589, 0.3898], ["O", 0.3584, 0.3166, 0.4452], ["Hf", 0.2949, 0.1511, 0.5357], ["O", 0.7763, 0.0079, 0.3861], ["Al", 0.2296, 0.9189, 0.7601], ["Hf", 0.438, 0.4357, 0.5641], ["O", 0.1207, 0.2284, 0.5424], ["O", 0.4197, 0.0844, 0.0249], ["O", 0.1897, 0.2757, 0.1524], ["O", 0.6052, 0.2623, 0.388], ["O", 0.3254, 0.8445, 0.2667], ["O", 0.4781, 0.4317, 0.2292], ["O", 0.3368, 0.4032, 0.9488], ["O", 0.7687, 0.5491, 0.5459], ["Al", 0.0325, 0.6072, 0.0824], ["Al", 0.5659, 0.5908, 0.7861], ["O", 0.9473, 0.0485, 0.5634], ["O", 0.6912, 0.0529, 0.0248], ["O", 0.7498, 0.2705, 0.931], ["O", 0.5376, 0.7544, 0.4282], ["O", 0.7708, 0.7406, 0.9871], ["Hf", 0.8468, 0.1037, 0.9571], ["O", 0.1157, 0.4312, 0.4044], ["Al", 0.6075, 0.5186, 0.251], ["Hf", 0.4091, 0.9973, 0.1945], ["O", 0.3097, 0.7836, 0.5304], ["O", 0.7456, 0.4504, 0.3128], ["Hf", 0.6888, 0.2836, 0.7538], ["O", 0.5146, 0.6671, 0.9094], ["O", 0.592, 0.3733, 0.6244], ["O", 0.4352, 0.5734, 0.6875], ["O", 0.6969, 0.4783, 0.0999], ["Hf", 0.6279, 0.0954, 0.4686], ["O", 0.9068, 0.3195, 0.4727], ["O", 0.4121, 0.184, 0.2301], ["Al", 0.7744, 0.6989, 0.1355], ["O", 0.1714, 0.497, 0.8348], ["Hf", 0.911, 0.6685, 0.5829], ["O", 0.476, 0.1411, 0.5659], ["O", 0.897, 0.5962, 0.1665], ["O", 0.9976, 0.1817, 0.0269], ["O", 0.5582, 0.5221, 0.448], ["O", 0.0898, 0.9986, 0.7715], ["Al", 0.0198, 0.3079, 0.3557], ["Al", 0.9895, 0.7784, 0.2928], ["Hf", 0.7284, 0.3824, 0.4824], ["Al", 0.9325, 0.031, 0.4064], ["O", 0.6291, 0.7022, 0.6788], ["Al", 0.6443, 0.3853, 0.9855], ["O", 0.2028, 0.0195, 0.1435], ["O", 0.0272, 0.677, 0.4177], ["O", 0.5147, 0.9064, 0.8053], ["O", 0.3065, 0.3348, 0.6789], ["O", 0.1447, 0.4967, 0.0923], ["Hf", 0.8973, 0.778, 0.8751], ["Al", 0.3163, 0.6785, 0.6449], ["O", 0.5504, 0.9842, 0.3265], ["Al", 0.8362, 0.4485, 0.1785], ["O", 0.8755, 0.1188, 0.7752], ["O", 0.2594, 0.5517, 0.5468]]}, "structure_after_r2scan": {"lattice_angstrom": [[10.865, -0.023, -0.378], [-0.023, 11.043, -0.106], [-0.378, -0.106, 11.051]], "sites_fractional": [["O", 0.6388, 0.6664, 0.2159], ["O", 0.2805, 0.7733, 0.764], ["O", 0.7427, 0.2019, 0.584], ["O", 0.6103, 0.9662, 0.607], ["O", 0.2273, 0.2086, 0.9184], ["O", 0.2788, 0.6347, 0.3241], ["Hf", 0.4286, 0.8139, 0.9424], ["Hf", 0.9813, 0.4924, 0.8147], ["Al", 0.6451, 0.8616, 0.723], ["O", 0.8301, 0.803, 0.2345], ["Al", 0.4879, 0.0381, 0.6967], ["O", 0.5408, 0.2779, 0.0175], ["O", 0.0757, 0.3231, 0.7433], ["Hf", 0.1481, 0.4132, 0.5943], ["Hf", 0.1377, 0.0502, 0.9673], ["O", 0.9871, 0.4333, 0.9961], ["Al", 0.238, 0.3434, 0.8325], ["Hf", 0.3538, 0.2686, 0.0737], ["O", 0.0278, 0.6515, 0.935], ["O", 0.6367, 0.4509, 0.8404], ["Al", 0.1328, 0.0338, 0.2885], ["Al", 0.2439, 0.6985, 0.1733], ["Al", 0.4541, 0.3033, 0.3273], ["O", 0.9496, 0.3417, 0.2193], ["O", 0.9721, 0.9431, 0.9576], ["O", 0.3169, 0.6938, 0.0278], ["Al", 0.1597, 0.5852, 0.4078], ["O", 0.0809, 0.7321, 0.1732], ["O", 0.8504, 0.369, 0.7152], ["O", 0.0305, 0.9194, 0.3411], ["Al", 0.5576, 0.1256, 0.9668], ["O", 0.3191, 0.0325, 0.679], ["O", 0.0129, 0.1388, 0.3275], ["O", 0.7634, 0.762, 0.472], ["Hf", 0.9437, 0.2242, 0.6333], ["O", 0.4997, 0.8807, 0.0971], ["Al", 0.2609, 0.5492, 0.9733], ["O", 0.7924, 0.9094, 0.7855], ["O", 0.5634, 0.1474, 0.8027], ["Al", 0.3742, 0.7614, 0.3869], ["O", 0.2703, 0.9355, 0.9218], ["O", 0.9689, 0.8162, 0.6769], ["O", 0.8644, 0.6285, 0.7604], ["Hf", 0.6705, 0.8371, 0.3255], ["Al", 0.0403, 0.3107, 0.0899], ["Al", 0.6367, 0.6569, 0.5148], ["Al", 0.9382, 0.9719, 0.7057], ["O", 0.0236, 0.5354, 0.6311], ["O", 0.2566, 0.0572, 0.3951], ["O", 0.3531, 0.3197, 0.4487], ["Hf", 0.2911, 0.1559, 0.5372], ["O", 0.7693, 0.0016, 0.3841], ["Al", 0.2342, 0.9262, 0.7615], ["Hf", 0.4355, 0.4405, 0.5728], ["O", 0.1128, 0.2383, 0.5291], ["O", 0.4172, 0.092, 0.0314], ["O", 0.1908, 0.2922, 0.1451], ["O", 0.5997, 0.2596, 0.394], ["O", 0.3233, 0.8346, 0.2507], ["O", 0.4679, 0.418, 0.221], ["O", 0.3434, 0.4129, 0.9552], ["O", 0.7652, 0.5517, 0.546], ["Al", 0.0308, 0.5889, 0.0807], ["Al", 0.5796, 0.5963, 0.7902], ["O", 0.948, 0.0469, 0.563], ["O", 0.6906, 0.05, 0.018], ["O", 0.7612, 0.2667, 0.9308], ["O", 0.5365, 0.7486, 0.4131], ["O", 0.7836, 0.7322, 0.9857], ["Hf", 0.842, 0.0843, 0.9452], ["O", 0.1061, 0.4338, 0.4068], ["Al", 0.5994, 0.5095, 0.2311], ["Hf", 0.4006, 0.9959, 0.1927], ["O", 0.3282, 0.7877, 0.5287], ["O", 0.7318, 0.4505, 0.3205], ["Hf", 0.6948, 0.2777, 0.7536], ["O", 0.5364, 0.6796, 0.9106], ["O", 0.5911, 0.3683, 0.6275], ["O", 0.4381, 0.5776, 0.697], ["O", 0.6981, 0.4683, 0.1026], ["Hf", 0.6241, 0.0899, 0.469], ["O", 0.898, 0.3163, 0.4709], ["O", 0.4051, 0.1817, 0.2375], ["Al", 0.7702, 0.687, 0.1303], ["O", 0.177, 0.5023, 0.832], ["Hf", 0.9085, 0.6722, 0.5786], ["O", 0.4741, 0.1383, 0.5625], ["O", 0.8978, 0.5852, 0.17], ["O", 0.9925, 0.1691, 0.0251], ["O", 0.5444, 0.5205, 0.4592], ["O", 0.0932, 0.0065, 0.7719], ["Al", 0.0179, 0.2975, 0.368], ["Al", 0.986, 0.7731, 0.2886], ["Hf", 0.7216, 0.382, 0.4909], ["Al", 0.9283, 0.0249, 0.4052], ["O", 0.6311, 0.706, 0.6765], ["Al", 0.6532, 0.377, 0.9802], ["O", 0.197, 0.0225, 0.147], ["O", 0.0232, 0.6771, 0.4185], ["O", 0.5154, 0.9107, 0.8026], ["O", 0.3066, 0.3379, 0.6829], ["O", 0.1841, 0.5442, 0.1096], ["Hf", 0.9044, 0.7749, 0.8771], ["Al", 0.3242, 0.6873, 0.6436], ["O", 0.5395, 0.9805, 0.3319], ["Al", 0.832, 0.4461, 0.2038], ["O", 0.8756, 0.1227, 0.7703], ["O", 0.2546, 0.5589, 0.5511]]}, "run_times": ["r²SCAN and HSE06 on the channel's crystal in our DFT code (8 atoms): 40 s on 16 vCPUs (AMD EPYC).", "melt, quench and vibrations of the glass with PET-MAD, 6 runs (108 atoms): 1,012 to 2,528 s each on 4 vCPUs (AMD EPYC, Intel Xeon).", "r²SCAN relaxation of the glass in our DFT code, 6 runs (108 atoms): 90 to 277 s each on 16 vCPUs (AMD EPYC, Intel Xeon).", "levels of the glass in our DFT code, once with HSE06 and twice with dielectric-dependent PBE0, 6 runs (108 atoms): 257 to 540 s each on 16 vCPUs (AMD EPYC, Intel Xeon).", "melt and quench of the insulator on the channel with PET-MAD, 10 runs (239 atoms): 541 to 3,159 s each on 16 vCPUs (AMD EPYC, Intel Xeon).", "r²SCAN relaxation of the stack in our DFT code, 10 runs (239 atoms): 146 to 323 s each on 16 vCPUs (AMD EPYC, Intel Xeon)."]}